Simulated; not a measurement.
{"formula": "CaNi4As2", "space_group": "R-3m", "property": "plasma frequency and Fermi velocity", "method": {"name": "r²SCAN", "program": "The DFT code and BoltzTraP2 26.3.1", "known_error": "In our tests on 28 metals, its plasma frequencies missed the measured ones by 13% in the median and were mostly too high, most of all in the magnets Fe and FeSn, at 1.7 and 2.6 times the measured."}, "notes": ["BoltzTraP2 interpolated the bands from 540 irreducible k-points. The sums over the Fermi surface are at 300 K, without spin–orbit coupling. The plasma frequency is Drude's, unscreened. All electrons are taken to have one mean free path λ, which isn't calculated. Correlations that make electrons heavier are left out."], "structure": {"cell": {"a": 3.962, "c": 22.615}, "sites": [["Ca", "3a", 0, 0, 0], ["Ni", "6c", 0, 0, 0.1447], ["Ni", "6c", 0, 0, 0.4435], ["As", "6c", 0, 0, 0.2483]], "relaxed_in": "r²SCAN", "starting_structure": "a calculated one from the Alexandria database"}, "values": {"plasma_frequency_eV": 3.89, "rms_fermi_velocity_1e5_m_per_s": 3.66, "resistivity_times_mean_free_path_1e-16_ohm_m2": 13.1, "lowest_plasma_frequency_eV": 1.25, "highest_plasma_frequency_eV": 4.68, "resistivity_times_mean_free_path_along_best_axis_1e-16_ohm_m2": 9.31, "resistivity_times_mean_free_path_along_worst_axis_1e-16_ohm_m2": 74.1}, "ground_state": {"method": "r²SCAN", "program": "dft", "energy_above_hull_meV_per_atom": 38, "magnetic_order": "none"}, "notes_on_the_results": {"notes": ["The plasma frequency is 4.68 eV in the ab plane and 1.25 along c, with a root mean square of 3.89. On their own k-mesh, these sums have 0.63 states per eV and atom at the Fermi level.", "The resistivity times λ is 9.31 × 10⁻¹⁶ Ω m² in the ab plane and 74.1 along c, with a harmonic mean of 13.1.", "The remaining notes are on the crystal's structure and ground state.", "Another structure of this formula, one from OQMD in space group P4_2/mnm, lies 22 meV per atom below the crystal."]}, "run_times": {"this_property": ["r²SCAN single point with band energies, 2 runs (7 atoms, 500 k-points): 23 s (bands at 80 k-points) and 30 s (bands at 264 k-points) on 4 vCPUs (Intel Xeon).", "r²SCAN single point with band energies, 3 runs (7 atoms, 500 k-points): from 7 s (bands at 540 k-points) to 9 s (bands at 320 k-points) on 16 vCPUs (AMD EPYC), summing to 24 s.", "BoltzTraP2, band interpolation and Boltzmann transport, 3 runs (7 atoms, 5 bands): from 4 s (80 irreducible k-points) to 4 s (540 irreducible k-points) on 4 vCPUs (Intel Xeon), summing to 12 s.", "Together these used 11 vCPU-minutes."]}}